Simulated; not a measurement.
{"formula": "MgV4O8", "space_group": "C2", "property": "electric field gradients and quadrupole couplings", "method": {"name": "r²SCAN+U (U = 1 eV on V)", "program": "dft", "known_error": "In our tests on 74 crystals, none a known magnet or with a U, 83 quadrupole couplings lay typically 10% from the measured ones, but small ones can be far off, and in four salts with nearly degenerate d orbitals Fe's Mössbauer splittings were mostly 1.6 to 3 times too large."}, "notes": ["The gradients are for atoms at rest. Vzz is the tensor's principal value of largest size. A coupling is the size of eQVzz/h, for the isotope's tabulated quadrupole moment Q (Stone, IAEA, INDC(NDS)-0833, 2021). A site's number counts its element's sites in the structure's order.", "The gradients are those of the magnetic state, whose order, uneven filling of the orbitals or slight distortion can give a site a gradient or an asymmetry that the structure's symmetry forbids. Where it makes a site's atoms differ, the largest is given. An NQR line leaves out the hyperfine field of that order, which would split it.", "The remaining notes are on the crystal's structure and ground state.", "The crystal's structure is within 0.1 Å of space group Imm2.", "In our tests on oxides, the gap in r²SCAN with a U missed measured ones by 0.5 eV on average, and was about as often too wide as too narrow.", "r²SCAN+U can choose the wrong magnetic order, or give one to a crystal that really has none.", "With a U, an order of the d orbitals can distort a crystal far more than it really does."], "caution": "Some of these results are doubtful; see the notes after them.", "values": {"sites": {"Mg": {"Vzz_1e21_V_per_m2": 0.61, "asymmetry": 0.29, "isotope": "25Mg", "quadrupole_coupling_size_MHz": 2.95, "highest_NQR_line_MHz": 0.872}, "V1": {"Vzz_1e21_V_per_m2": 4.9, "asymmetry": 0.24, "Vzz_axis": "at 15° to its shortest bond (to O)", "isotope": "51V", "quadrupole_coupling_size_MHz": 6.16, "highest_NQR_line_MHz": 1.31}, "V2": {"Vzz_1e21_V_per_m2": 5.53, "asymmetry": 0.85, "Vzz_axis": "at 60° to its shortest bond (to O)", "isotope": "51V", "quadrupole_coupling_size_MHz": 6.96, "highest_NQR_line_MHz": 1.37}, "O1": {"Vzz_1e21_V_per_m2": -1.0, "asymmetry": 0.14, "isotope": "17O", "quadrupole_coupling_size_MHz": 0.622, "highest_NQR_line_MHz": 0.186}, "O2": {"Vzz_1e21_V_per_m2": -2.31, "asymmetry": 0.67, "isotope": "17O", "quadrupole_coupling_size_MHz": 1.43, "highest_NQR_line_MHz": 0.4}, "O3": {"Vzz_1e21_V_per_m2": -1.53, "asymmetry": 0.36, "isotope": "17O", "quadrupole_coupling_size_MHz": 0.947, "highest_NQR_line_MHz": 0.277}, "O4": {"Vzz_1e21_V_per_m2": 0.45, "asymmetry": 0.28, "isotope": "17O", "quadrupole_coupling_size_MHz": 0.278, "highest_NQR_line_MHz": 0.082}}}, "structure": {"cell": {"a": 8.502, "b": 7.995, "c": 5.974, "beta": 134.23}, "sites": [["Mg", "2a", 0, 0, 0], ["V", "4c", 0.0001, 0.6096, 0.7513], ["V", "4c", 0.2424, 0.8826, 0.7447], ["O", "4c", 0.0023, 0.8635, 0.7278], ["O", "4c", 0.0034, 0.3893, 0.2258], ["O", "4c", 0.2076, 0.6189, 0.2069], ["O", "4c", 0.222, 0.631, 0.7202]], "relaxed_in": "r²SCAN+U (U = 1 eV on V)", "starting_structure": "a calculated one from the Materials Project"}, "ground_state": {"method": "r²SCAN+U", "program": "dft", "energy_above_hull_meV_per_atom": 83, "magnetic_order": "antiferromagnetic"}, "notes_on_the_results": {"notes": ["By Löwdin's projections, V1's d orbitals hold 3.21 electrons, and dxy + dx²−y² − (dxz + dyz)/2 − dz² is +0.50, with z along the axis of Vzz; V2's d orbitals hold 3.29 electrons, and dxy + dx²−y² − (dxz + dyz)/2 − dz² is +0.36, with z along the axis of Vzz. These counts move charge from anions to cations, so they compare only between sites with like neighbours, and to about 0.03 electron. A positive imbalance makes Vzz more positive, but uneven p orbitals, which aren't counted, often outweigh it.", "Where the asymmetry is near 1, Vzz's sign and axis say little.", "The remaining notes are on the crystal's structure and ground state.", "The crystal's relaxation began in space group Imm2 with 13 atoms in the primitive cell, and didn't keep that symmetry.", "Another structure of this formula, one from the Materials Project in space group C2/m, lies 16 meV per atom below the crystal.", "The electrons with a U may settle in several states, and this is the lowest that a search found in this cell."]}, "run_times": {"this_property": ["r²SCAN+U single point with electric field gradients (26 atoms, 180 k-points, spin-polarised): 85 s on 16 vCPUs (AMD EPYC).", "r²SCAN+U single point (26 atoms, 180 k-points, spin-polarised): 87 s on 16 vCPUs (AMD EPYC).", "Together these used 46 vCPU-minutes."]}}